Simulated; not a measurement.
{"formula": "MoSI", "space_group": "F-43m", "property": "lattice thermal conductivity", "of": {"temperature_K": 600}, "method": {"name": "the phonons' Boltzmann equation with three-phonon, four-phonon and isotope scattering, and wave-like tunnelling between branches, on forces from r²SCAN", "program": "The DFT code, phono3py 4.13 and FourPhonon 1.3, with our own scripts for the force constants", "known_error": "In our test of r²SCAN near 300 K on 44 crystals that are bonded in three dimensions, it lay typically 13% above single crystals' measured values and 50% above polycrystals', and one in ten was off by a factor of 2."}, "notes": ["The crystal is taken as perfectly ordered, and any mixing of its elements on one kind of site, as in a solid solution, would usually lower the conductivity, and greatly if their masses differ widely.", "The conductivity is a mean over directions, for the perfect lattice as it is at 0 K, whether or not that survives to this temperature.", "The force constants were fitted to the forces in 62 randomly displaced supercells, with Born charges found by perturbation theory with r²SCAN.", "The strongest bonds set the cubic forces' share, which says little of a loosely held atom.", "The carriers' medians are weighted by the heat that each mode carries, and that of the free path needn't be the product of the other two. These medians follow whichever modes still carry the heat, so more scattering can raise them.", "Branches are counted from the lowest at each wavevector.", "The phonons' mesh has 729 wavevectors, and a listed mode's share of the heat is that of all its equivalent wavevectors together. The modes nearest Γ also stand for the longer waves that the mesh misses, so their shares, and those of the lowest frequencies, depend on the mesh.", "Tunnelling between branches is in the conductivity, and is left out of the shares of the heat and of the medians.", "Wavevectors q are in the reciprocal axes of the conventional cell.", "The values leave out spin–orbit coupling."], "values": {"conductivity_W_per_m_K": 2.1, "isotopically_pure_conductivity_W_per_m_K": 2.1, "conductivity_in_100_nm_grains_W_per_m_K": 1.6, "frequency_below_which_heat_is_carried_in_100_nm_grains_cm-1": {"50%": 51, "90%": 89}, "percent_of_heat_by_the_lowest_three_branches_in_100_nm_grains": 85, "lattice_thermal_diffusivity_mm2_per_s": 1.3, "isochoric_heat_capacity_MJ_per_m3_K": 1.68, "heat_carriers": {"median_free_path_nm": 21, "median_speed_km_per_s": 2.3, "median_lifetime_ps": 9.2, "percent_of_heat_capacity_that_carries_half_the_heat": 1.6}, "frequency_below_which_heat_is_carried_cm-1": {"50%": 49, "90%": 85}, "percent_of_heat_by_frequency_cm-1": {"0 to 20": 10, "20 to 40": 29, "40 to 60": 33, "60 to 80": 17, "80 to 100": 6, "100 to 120": 3, "over 120": 2}, "percent_of_heat_by_branch": {"1": 26, "2": 33, "3": 29, "4": 1, "5": 2, "6": 2, "7 to 36": 6}, "modes_that_carry_the_most_heat": [{"branch": 3, "at": "q = (1/9, 1/9, 1/9)", "equivalent_wavevectors": 8, "frequency_cm-1": 25, "speed_km_per_s": 4.0, "lifetime_ps": 18, "percent_of_heat": 4.1}, {"branch": 3, "at": "q = (1/3, 1/9, 1/9)", "equivalent_wavevectors": 24, "frequency_cm-1": 45, "speed_km_per_s": 3.6, "lifetime_ps": 10, "percent_of_heat": 4.0}, {"branch": 2, "at": "q = (1/9, 1/9, 1/9)", "equivalent_wavevectors": 8, "frequency_cm-1": 14, "speed_km_per_s": 2.2, "lifetime_ps": 44, "percent_of_heat": 3.2}, {"branch": 1, "at": "q = (1/9, 1/9, 1/9)", "equivalent_wavevectors": 8, "frequency_cm-1": 14, "speed_km_per_s": 2.2, "lifetime_ps": 44, "percent_of_heat": 3.2}, {"branch": 3, "at": "q = (2/9, 2/9, 0)", "equivalent_wavevectors": 12, "frequency_cm-1": 39, "speed_km_per_s": 3.6, "lifetime_ps": 14, "percent_of_heat": 3.0}, {"branch": 3, "at": "q = (1/3, 1/3, 1/9)", "equivalent_wavevectors": 24, "frequency_cm-1": 59, "speed_km_per_s": 3.2, "lifetime_ps": 9.7, "percent_of_heat": 2.8}, {"branch": 3, "at": "q = (2/9, 0, 0)", "equivalent_wavevectors": 6, "frequency_cm-1": 26, "speed_km_per_s": 3.7, "lifetime_ps": 20, "percent_of_heat": 2.8}, {"branch": 2, "at": "q = (5/9, 1/3, 1/9)", "equivalent_wavevectors": 48, "frequency_cm-1": 51, "speed_km_per_s": 2.3, "lifetime_ps": 9.2, "percent_of_heat": 2.5}], "heat_capacity_weighted_anharmonic_linewidth_percent_of_frequency": 1.6, "cubic_forces_at_classical_thermal_displacements_percent_of_harmonic": 18, "four_phonon_percent_of_heat_carrying_phonons_scattering": 6, "tunnelling_percent_of_conductivity": 5}, "structure": {"cell": {"a": 10.471}, "sites": [["Mo", "16e", 0.0939, 0.0939, 0.0939], ["S", "16e", 0.8738, 0.8738, 0.8738], ["I", "16e", 0.3736, 0.3736, 0.3736]], "relaxed_in": "r²SCAN", "starting_structure": "a calculated one from the Materials Project"}, "ground_state": {"method": "r²SCAN", "program": "dft", "energy_above_hull_meV_per_atom": 0, "magnetic_order": "none"}, "notes_on_the_results": {"notes": ["The conductivity would be 6% higher without four-phonon scattering, and 2% lower in the relaxation-time approximation.", "Our own correction for the longest sound waves, which phono3py's mesh samples poorly, gives 9% of the conductivity.", "The grains' walls are taken to scatter every phonon. The conductivity in grains includes 0.11 W/(m K) of tunnelling, which was calculated again with the walls' scattering added to the modes' widths.", "Tunnelling isn't calculated again for the mean values without four-phonon scattering and with one isotope of each element, but is held at 0.11 W/(m K).", "By the fitted force constants, the lowest optical mode at Γ is 87 cm⁻¹, with 92% of its kinetic energy on I; and the lowest mode of the waves that double the cell, at L, is 50 cm⁻¹, moving the atoms mostly across the wavevector, with 50% of its kinetic energy on I, 37% on Mo and 14% on S. A mode can be low because its atoms are heavy, so these shares needn't show which atom is held most loosely.", "A separate calculation of its harmonic spectrum, by frozen waves, found no imaginary mode at its own wavevectors.", "The remaining notes are on the crystal's structure and ground state.", "At its size, the gap in r²SCAN is typically 20 to 40% too narrow, by our tests, and can be under half the real one."]}, "run_times": {"this_property": ["Drawing of randomly displaced supercells: 1 s on 4 vCPUs (Intel Xeon).", "r²SCAN single point, 66 runs: from 9 s (36 atoms, 9 k-points) to 61 s (60 atoms, 12 k-points) on 16 vCPUs, summing to 25 min.", "r²SCAN DFPT permittivity and Born charges with their ground state (12 atoms, 5×5×5 k-mesh, further k-points of its own for the field's response): 19 s on 16 vCPUs (Intel Xeon).", "phono3py and FourPhonon, phonon Boltzmann transport with three-phonon scattering and randomly sampled four-phonon processes, after a fit of force constants to given forces (12 atoms, 729 three-phonon q-points): 65 s on 16 vCPUs (AMD EPYC).", "Together these used 6.9 vCPU-hours."]}}